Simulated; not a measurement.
{"formula": "BaPd2Bi2", "space_group": "P4/nmm", "property": "relaxed structure and formation energy", "method": {"name": "r²SCAN+rVV10", "program": "dft"}, "notes": ["A learned potential took the relaxation's first steps, and DFT finished it. No distortion of lower symmetry was looked for, except any that an order of spins or orbitals brings, so the crystal may be unstable against one.", "The hull is built from a list of measured and predicted phases of these elements, in the same method. Most of those were relaxed by a learned potential and then loosely by DFT, which in a few left the potential's cell as it was.", "In our tests the cohesive energies of 22 transition metals missed by 0.4 eV per atom on average, and a compound carries its elements' errors in proportion.", "Without spin–orbit coupling, which lowers free atoms of Tl, Pb, Bi and Po, the cohesive energy is too high.", "The states at the Fermi level are averaged over about 0.1 eV.", "A label such as Pd1 counts that element's sites, in the structure's order.", "The formation energy is relative to bcc Ba, fcc Pd (ferromagnetic in r²SCAN+rVV10, unlike the real metal; the moments lower that metal by about 10 meV per Pd atom) and rhombohedral Bi."], "values": {"formation_energy_eV_per_atom": -0.701, "energy_above_hull_meV_per_atom": 0, "cohesive_energy_eV_per_atom": 3.94, "band_gap_eV": 0.0, "states_at_fermi_level_per_eV_per_atom": 0.53, "unenhanced_sommerfeld_coefficient_mJ_per_K2_per_mol_of_atoms": 1.25, "density_g_per_cm3": 9.79, "volume_Å3_per_atom": 26.06, "magnetic_order": "none", "formation_energy_with_spin_orbit_eV_per_atom": -0.666, "band_gap_with_spin_orbit_eV": 0.0, "states_at_fermi_level_with_spin_orbit_per_eV_per_atom": 0.53, "dimensions_of_bonding": 3, "is_polar": false, "nearest_neighbours_Å": {"Pd–Bi": 2.75, "Ba–Pd": 3.59}, "neighbours": {"Ba": "8 Pd (4 at 3.59 and 4 at 3.75 Å) and 8 Bi (4 at 3.69 and 4 at 3.73 Å) [1 more Bi at 3.96 Å]", "Pd1": "4 Bi at 2.78 Å, 4 Pd at 3.46 Å and 4 Ba at 3.59 Å", "Pd2": "5 Bi (1 at 2.75 and 4 at 2.80 Å) and 4 Ba at 3.75 Å", "Bi1": "4 Pd at 2.80 Å, 4 Bi at 3.46 Å and 4 Ba at 3.73 Å", "Bi2": "5 Pd (1 at 2.75 and 4 at 2.78 Å) and 4 Ba at 3.69 Å [1 more Ba at 3.96 Å]"}, "lowest_mixture_of_other_formulas": [{"formula": "BaPdBi2", "space_group": "Cmcm", "share_of_atoms": 0.4, "formation_energy_eV_per_atom": -0.762, "structure_is_by_analogy": true}, {"formula": "Ba3Pd4Bi4", "space_group": "Immm", "share_of_atoms": 0.367, "formation_energy_eV_per_atom": -0.769, "structure_is_from": "Alexandria"}, {"formula": "Pd5Bi2", "space_group": "C2/m", "share_of_atoms": 0.233, "formation_energy_eV_per_atom": -0.272, "structure_is_from": "the Materials Project"}], "energy_above_that_mixture_meV_per_atom": -51}, "structure": {"origin_choice": 2, "cell": {"a": 4.89, "c": 10.898}, "sites": [["Ba", "2c", 0.25, 0.25, 0.2411], ["Pd", "2a", 0.75, 0.25, 0], ["Pd", "2c", 0.25, 0.25, 0.6254], ["Bi", "2b", 0.75, 0.25, 0.5], ["Bi", "2c", 0.25, 0.25, 0.8781]], "relaxed_in": "r²SCAN+rVV10", "before_relaxation": {"source": "a guess, made by putting other elements into another crystal's structure, and relaxing or resizing it with learned potentials", "space_group": "P4/nmm", "origin_choice": 2, "cell": {"a": 4.902, "c": 10.993}, "sites": [["Ba", "2c", 0.25, 0.25, 0.2378], ["Pd", "2a", 0.75, 0.25, 0], ["Pd", "2c", 0.25, 0.25, 0.6255], ["Bi", "2b", 0.75, 0.25, 0.5], ["Bi", "2c", 0.25, 0.25, 0.8781]]}}, "notes_on_the_results": {"notes": ["The values with spin–orbit coupling rest on a further run, with no atom moved. All the others leave it out. In our tests on four compounds of Pb, formation energies lay 0.12 eV per atom below measured enthalpies on average without the coupling, and 0.03 below with it. The coupling's change in the states at the Fermi level is only rough, above all near a band's edge, since its tetrahedra aren't corrected for the bands' curvature.", "Another structure of this formula, one from the Materials Project in space group P2_1/m, lies 4 meV per atom below the crystal, which counts as a tie, and has nearly the same volume.", "The relaxed crystal is itself among the listed phases, one built by analogy with a form of SrPd₂Bi₂.", "No lower state came from starting with parallel or opposed spins."], "on_the_method": {"known_error": "On compounds with a large volume per atom in our tests, it missed measured formation enthalpies by 0.06 eV per atom and volumes by 1.7% on average. Its competing phases and elements may have used any of our builds. Put on one zero, their energies agreed within 0.13 meV per atom in nine of ten, but about one magnetic run in fifty ended in another state."}}, "run_times": {"relaxation_and_ground_state": ["The learned potential PET-MAD, first guess at the structure, which DFT may not use (10 atoms): 17 s on 4 vCPUs (AMD EPYC).", "r²SCAN+rVV10 single point, 7 runs (10 atoms): from 11 s (128 k-points, light settings) to 24 s (384 k-points) on 4 vCPUs (AMD EPYC), summing to 2.0 min.", "r²SCAN+rVV10 single point, 3 runs (20 atoms, 64 k-points, spin-polarised, light settings): 12 to 18 s each on 16 vCPUs (AMD EPYC), summing to 47 s.", "r²SCAN+rVV10 relaxation (10 atoms, 144 k-points, 4 steps): 9 s on 16 vCPUs (AMD EPYC).", "r²SCAN+rVV10 single point with band energies (10 atoms, 192 k-points, bands at 104 k-points): 6 s on 16 vCPUs (AMD EPYC).", "r²SCAN+rVV10 single point with density of states (10 atoms, 72 k-points, 576-point k-mesh for the density of states): 10 s on 16 vCPUs (AMD EPYC).", "r²SCAN+rVV10+SOC single point with density of states (10 atoms, 72 k-points, 576-point k-mesh for the density of states): 23 s on 16 vCPUs (AMD EPYC).", "Together these used 35 vCPU-minutes."]}}